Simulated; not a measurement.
{"formula": "WMoTe2Se2", "space_group": "P-6m2", "property": "point defect", "of": {"defect": "Nb on W's site"}, "method": {"name": "HSE06 supercell at one k-point, with the atoms held where r²SCAN+rVV10 left them after a search in PBEsol, and corrected for its size", "program": "VASP 6.6.1, with our DFT code for the band gap and the permittivities, and pydefect 0.10.1 for the correction"}, "notes": ["Charges from +1 to −1 were calculated, in a supercell of 54 atoms whose images lie 10.2 Å apart. There, at one mean-value k-point, away from Γ, VASP relaxed nine defect structures with PBEsol, and then, with r²SCAN+rVV10, the best at each charge that the defect held. A relaxation stops, often at its first step in the second functional, once it is predicted to gain under 4 meV more in the first or 8 meV in the second, and that gain is counted. One that runs out of steps may have up to 50 meV left. The size correction (after Kumagai and Oba) uses a static permittivity of 7.5 to 18.2 by axis.", "Where Nb has a partly filled d or f shell, its levels are less sure, since its structures and spins come from semilocal functionals, and a hybrid too can misplace such a shell.", "Each charge's spin was chosen at a k-point that splits degenerate levels, and in PBEsol unless another came close there, so a higher one may be the true one. Only the nearest neighbours are listed, so longer bonds may be left out.", "A shallow level's depth isn't the hybrid's own, since the model takes its mass and permittivity from the study in r²SCAN.", "The remaining notes are on the crystal's structure and ground state.", "Without spin–orbit coupling, a narrow gap in r²SCAN+rVV10 of a compound of Sb, Te, Hg or Tl can be too wide as well as too narrow.", "With spin–orbit coupling a gap in r²SCAN+rVV10 is usually too narrow, so it needn't be nearer the real one than the gap without."], "caution": "Some of these results are doubtful; see the notes after them.", "structure": {"cell": {"a": 3.412, "c": 13.708}, "sites": [["W", "1a", 0, 0, 0], ["Mo", "1d", "1/3", "2/3", 0.5], ["Te", "2g", 0, 0, 0.3655], ["Se", "2h", "1/3", "2/3", 0.1187]], "relaxed_in": "r²SCAN+rVV10", "starting_structure": "a calculated one from the Alexandria database"}, "values": {"host_band_gap_eV": 1.06, "stable_charges": [0, -1], "transition_levels": [{"charges": "0/-1", "above_valence_band_eV": 0.07, "below_conduction_band_eV": 0.98, "kind": "shallow acceptor"}]}, "ground_state": {"method": "r²SCAN+rVV10", "program": "our DFT code", "energy_above_hull_meV_per_atom": 35, "magnetic_order": "none"}, "notes_on_the_results": {"notes": ["VASP then ran HSE06 on two of the defect's structures and on the perfect cell, with the atoms held. Those are the states that were stable in r²SCAN or might become so, with any other spin that lay lowest in PBEsol but that neither of the two could hold, and the hybrid hasn't tested any other charge. The valence-band top is the perfect cell's highest level, moved by r²SCAN's step from its k-point to the true top, and the gap of 1.1 eV is HSE06's by our DFT code. These values leave out spin–orbit coupling, which narrows the ground state's gap by 0.13 eV.", "As the Fermi level rises through the gap, the defect's charge goes from 0 to −1. (0/−1) is shallow: no deeper state of its hole was found, and a hydrogen-like model with a calculated band mass of 1 free-electron masses binds it by roughly 0.074 eV. No positive state was found to be stable in the gap.", "Counting from the valence-band top, the study from r²SCAN+rVV10's energies, in the same gap, has (0/−1) shallow, about 0.074 eV from the valence-band top by a hydrogen-like model.", "At a charge of −1, it has 6 Se at 2.60 Å, where W had 6 Se at 2.56 Å.", "In HSE06 some of the charge is in a band at a charge of 0, so that state is left out.", "These further numbers aren't settled. A state at a charge of 0 isn't counted, since some of the charge is in a band. If it is counted, then by HSE06's own states, at 0 and −1, (0/−1) lies 0.21 eV above the valence-band top. The energy of so spread a hole depends on the cell. At its one k-point, the perfect crystal's highest filled level lies 0.12 eV below the valence-band top, and the hole gains up to 0.11 eV by exchange with itself."], "on_the_method": {"known_error": "Only two deep acceptors' levels were checked, which were 0.06 and 0.13 eV deeper than measured."}}, "run_times": {"this_property": ["Our DFT code, r²SCAN single point, 2 runs (6 atoms): 8 s (98 k-points) and 11 s (363 k-points) on 4 vCPUs (AMD EPYC).", "Our DFT code, r²SCAN single point with band energies, 2 runs (6 atoms, 243 k-points): 10 s (bands at 18 k-points) and 21 s (bands at 98 k-points) on 4 vCPUs (AMD EPYC).", "Our DFT code, HSE06 single point with band energies (6 atoms, 128 k-points, bands at 3 k-points): 1.7 min on 16 vCPUs (Intel Xeon).", "Our DFT code, HSE06 single point (6 atoms, 128 k-points): 29 s on 16 vCPUs (AMD EPYC).", "Our DFT code, r²SCAN single point with band energies (6 atoms, 243 k-points, bands at 4 k-points): 10 s on 4 vCPUs (Intel Xeon).", "Our DFT code, r²SCAN DFPT Γ-point phonons, permittivity and Born charges with their ground state (6 atoms, 363 k-points, further k-points of its own for the field's response): 38 s on 16 vCPUs (AMD EPYC).", "pydefect, finite-size charge corrections, 9 runs: 2 to 4 s each on 4 vCPUs (AMD EPYC), summing to 27 s.", "Its runs, timed or not, include those on the perfect crystal, and the semilocal search for the defect's structures."]}}